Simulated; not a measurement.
{"formula": "CuZnSnO4", "space_group": "Imma", "property": "electric field gradients and quadrupole couplings", "method": {"name": "r²SCAN+U (U = 3 eV on Cu)", "program": "dft", "known_error": "In our tests on 74 crystals, none a known magnet or with a U, 83 quadrupole couplings lay typically 10% from the measured ones, but small ones can be far off, and in four salts with nearly degenerate d orbitals Fe's Mössbauer splittings were mostly 1.6 to 3 times too large."}, "notes": ["The gradients are for atoms at rest. Vzz is the tensor's principal value of largest size. A coupling is the size of eQVzz/h, for the isotope's tabulated quadrupole moment Q (Stone, IAEA, INDC(NDS)-0833, 2021). A site's number counts its element's sites in the structure's order.", "Spin–orbit coupling is left out, which can move the gradients at and beside Sn. In our tests it moved some heavy elements' by next to nothing, and Bi's in Bi₂Se₃ by over half.", "The gradients are those of the magnetic state, whose order, uneven filling of the orbitals or slight distortion can give a site a gradient or an asymmetry that the structure's symmetry forbids. Where it makes a site's atoms differ, the largest is given. An NQR line leaves out the hyperfine field of that order, which would split it.", "The remaining notes are on the crystal's structure and ground state.", "In our tests on ten oxides and oxychlorides of divalent Cu, the gap in r²SCAN with a U missed measured ones by 0.4 eV on average, and was from 1.0 too narrow to 0.4 too wide.", "r²SCAN+U can choose the wrong magnetic order, or give one to a crystal that really has none."], "caution": "Some of these results are doubtful; see the notes after them.", "values": {"sites": {"Cu": {"Vzz_1e21_V_per_m2": -17.6, "asymmetry": 0.03, "Vzz_axis": "at 89° to its shortest bond (to O)", "isotope": "63Cu", "quadrupole_coupling_size_MHz": 93.4, "highest_NQR_line_MHz": 46.7}, "Zn": {"Vzz_1e21_V_per_m2": -0.45, "asymmetry": 0.58, "isotope": "67Zn", "quadrupole_coupling_size_MHz": 1.32, "highest_NQR_line_MHz": 0.374}, "Sn": {"Vzz_1e21_V_per_m2": -4.16, "asymmetry": 0.63}, "O1": {"Vzz_1e21_V_per_m2": 2.61, "asymmetry": 0.9, "isotope": "17O", "quadrupole_coupling_size_MHz": 1.61, "highest_NQR_line_MHz": 0.433}, "O2": {"Vzz_1e21_V_per_m2": -6.54, "asymmetry": 0.07, "isotope": "17O", "quadrupole_coupling_size_MHz": 4.05, "highest_NQR_line_MHz": 1.21}}}, "structure": {"cell": {"a": 5.81, "b": 6.129, "c": 9.075}, "sites": [["Cu", "4c", 0.25, 0.25, 0.25], ["Zn", "4e", 0, 0.25, 0.6519], ["Sn", "4a", 0, 0, 0], ["O", "8h", 0, 0.0277, 0.2286], ["O", "8i", 0.237, 0.25, 0.9866]], "relaxed_in": "r²SCAN+U (U = 3 eV on Cu)", "starting_structure": "a calculated one from the Alexandria database"}, "ground_state": {"method": "r²SCAN+U", "program": "dft", "energy_above_hull_meV_per_atom": 24, "magnetic_order": "antiferromagnetic"}, "notes_on_the_results": {"notes": ["Among the atoms of Cu, Vzz lies along 2 different directions.", "By Löwdin's projections, Cu's d orbitals hold 9.28 electrons, and dxy + dx²−y² − (dxz + dyz)/2 − dz² is −0.66, with z along the axis of Vzz. These counts move charge from anions to cations, so they compare only between sites with like neighbours, and to about 0.03 electron. A positive imbalance makes Vzz more positive, but uneven p orbitals, which aren't counted, often outweigh it.", "Where the asymmetry is near 1, Vzz's sign and axis say little.", "The remaining notes are on the crystal's structure and ground state.", "The electrons with a U may settle in several states, and this is the lowest that a search found in this cell."]}, "run_times": {"this_property": ["r²SCAN+U single point with electric field gradients (28 atoms, 128 k-points, spin-polarised): 50 s on 16 vCPUs (AMD EPYC).", "r²SCAN+U single point (28 atoms, 128 k-points, spin-polarised): 69 s on 16 vCPUs (AMD EPYC).", "Together these used 32 vCPU-minutes."]}}